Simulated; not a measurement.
{"formula": "CdBeSe2", "space_group": "Pna2_1", "property": "electronic permittivity and Born charges", "method": {"name": "HSE06 perturbation theory, with the ions held, on the structure from r²SCAN", "program": "dft", "known_error": "In our tests of HSE06 on 19 crystals without moments, the electronic permittivity was typically 2% from the measured one, and at worst 35% too low."}, "notes": ["Those differ slightly, which adds to the error of any difference between the runs, and can by itself fail a check.", "The indices and the reflectance, at normal incidence, hold well below the gap and above the vibrations, and the polarisability is by Clausius and Mossotti's relation. A single permittivity is a mean over directions, and the single index and the reflectance follow from the mean electronic permittivity. The principal indices are listed lowest first, and the birefringence is their spread.", "Tensors have x along a and y in the plane of a and b, and a Born tensor is that of the atom at its site's listed position, with a row for each direction of the field. An element's sites are numbered in the structure's order.", "The structure's stability wasn't tested in HSE06.", "The remaining notes are on the crystal's structure and ground state.", "The gap in r²SCAN is typically 20 to 30% too narrow, by our tests."], "caution": "Some of these results are doubtful; see the notes after them.", "structure": {"cell": {"a": 6.785, "b": 8.032, "c": 6.525}, "sites": [["Cd", "4a", 0.0887, 0.1227, 0], ["Be", "4a", 0.0719, 0.6258, 0.0014], ["Se", "4a", 0.0534, 0.5982, 0.6575], ["Se", "4a", 0.109, 0.1518, 0.5961]], "relaxed_in": "r²SCAN", "starting_structure": "a calculated one from the Alexandria database"}, "values": {"electronic_permittivity": 5.91, "refractive_index": 2.43, "principal_refractive_indices": [2.394, 2.45, 2.451], "birefringence": 0.056, "reflectance_below_the_gap": 0.174, "electronic_polarisability_Å3_per_formula_unit": 13.2, "electronic_permittivity_tensor": [[5.73, 0, 0], [0, 6.01, 0], [0, 0, 6.0]], "born_charges_e": [{"site": "Cd", "mean": 2.18, "tensor": [[2.07, -0.06, 0.07], [0.08, 2.21, 0.08], [-0.02, -0.09, 2.27]]}, {"site": "Be", "mean": 1.73, "tensor": [[1.75, 0.07, -0.05], [-0.11, 1.65, -0.13], [0.05, 0.11, 1.79]]}, {"site": "Se1", "mean": -1.96, "tensor": [[-1.72, -0.09, -0.05], [-0.12, -1.94, -0.17], [-0.06, -0.19, -2.22]]}, {"site": "Se2", "mean": -1.95, "tensor": [[-2.1, 0.15, 0.05], [0.13, -1.91, 0.08], [0.04, 0.08, -1.84]]}]}, "ground_state": {"method": "r²SCAN", "program": "dft", "energy_above_hull_meV_per_atom": 26, "magnetic_order": "none"}, "notes_on_the_results": {"notes": ["The field's k-mesh was a little too coarse. So HSE06's response is corrected by two thirds of the change that r²SCAN shows from that mesh to a converged one, since HSE06's electronic permittivity changed by about that share in our tests. Uncorrected, the mean electronic permittivity is 5.86."]}, "run_times": {"this_property": ["HSE06 single point (16 atoms, 3×3×3 k-mesh): 50 s on 16 vCPUs (AMD EPYC).", "HSE06 DFPT permittivity and Born charges with their ground state (16 atoms, 3×3×3 k-mesh): 13 min on 32 vCPUs (AMD EPYC).", "r²SCAN DFPT permittivity and Born charges with their ground state (16 atoms, 3×3×3 k-mesh): 1.9 min on 16 vCPUs (AMD EPYC).", "r²SCAN DFPT permittivity and Born charges with their ground state (16 atoms, 48 k-points, further k-points of its own for the field's response): 68 s on 16 vCPUs (AMD EPYC).", "Together these used 8.1 vCPU-hours."]}}